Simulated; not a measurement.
{"formula": "C14H8Cl2N4", "space_group": "P2_1/c", "property": "refractive index and optical absorption", "method": {"name": "r²SCAN+rVV10 by independent particles, moved to HSE06's gap, without excitons, local fields, phonons or spin–orbit coupling", "program": "dft", "known_error": "In our tests on three crystals of molecules or rare-gas atoms the refractive index was 6 to 9% too high, partly because their relaxed cells are denser than the measured ones."}, "notes": ["Local fields, which are strong in a molecule or a molecular ion, would lower the index most along its bonds, and can halve the birefringence.", "The onsets rest on HSE06's gap, which is too narrow in such crystals, and leave out excitons, which lower a real edge and so take back much of that error, or reverse it. In our two tests, that gap lay 0.3 and 0.4 eV above the measured edge of absorption.", "Coordinates of k are in the reciprocal axes of the conventional cell."], "caution": "Some of these results are doubtful; see the notes after them.", "values": {"refractive_index_at_long_wavelengths": 1.87, "electronic_permittivity": 3.48, "refractive_index_at_589_nm": 1.93, "refractive_index_at_589_nm_by_polarisation": {"at 7° from a": 1.64, "along b": 2.02, "nearly perpendicular to the ab plane": 2.1}, "birefringence_at_long_wavelengths": 0.409, "birefringence_at_589_nm": 0.468, "abbe_number": 16, "onset_of_direct_absorption_at_1_per_μm_eV": 2.95, "onset_above_band_gap_eV": 0.0, "onset_of_direct_absorption_at_10_per_μm_eV": 3.85, "direct_absorption_at_589_nm_per_μm": 0, "efficiency_of_an_ideal_solar_cell_0.5_μm_thick_by_direct_absorption_percent": 3.3}, "structure": {"cell": {"a": 3.673, "b": 13.864, "c": 12.055, "beta": 99.55}, "sites": [["C", "4e", 0.0336, 0.1952, 0.1003], ["C", "4e", 0.0426, 0.2394, 0.2042], ["C", "4e", 0.1649, 0.1019, 0.0937], ["C", "4e", 0.1769, 0.1889, 0.3015], ["C", "4e", 0.2906, 0.051, 0.1917], ["C", "4e", 0.295, 0.0931, 0.2975], ["C", "4e", 0.4095, 0.0423, 0.4043], ["H", "4e", 0.0573, 0.6875, 0.7918], ["H", "4e", 0.0778, 0.7342, 0.4757], ["H", "4e", 0.1723, 0.0685, 0.0131], ["H", "4e", 0.1841, 0.2219, 0.3833], ["N", "4e", 0.2857, 0.5479, 0.9152], ["N", "4e", 0.3783, 0.5911, 0.0126], ["Cl", "4e", 0.4597, 0.9354, 0.1787]], "relaxed_in": "r²SCAN+rVV10", "starting_structure": "a measured one from the Crystallography Open Database"}, "ground_state": {"method": "r²SCAN+rVV10", "program": "dft", "energy_above_hull_meV_per_atom": 416, "magnetic_order": "none"}, "notes_on_the_results": {"notes": ["Every transition is moved up by 1.22 eV, which makes the least direct gap 2.95 eV, as in HSE06. That is also its band gap.", "The transition across r²SCAN+rVV10's least direct gap, at the zone-boundary point k = (0, 0, 0.5), is weak: its Kane energy 2|p|²/m is 0.02 eV, as a mean over polarisations. Several states lie at each end, and the Kane energy is summed over those at one end. The first transition at that point whose mean Kane energy is 1 eV or more lies 1.39 eV higher.", "Some polarisation reaches 1 per μm at 2.95 eV, but from 3.16 to 3.39 eV none does, and only at 3.53 eV do they all. The first polarisation lies at 39° from a and the last at 33° from c, 9° apart. In between, the strongest absorption falls back to 0.00 per μm, at 3.26 eV.", "Up to 10 eV, the mean ε₂, smoothed by 0.1 eV, has 7 peaks, of which the lowest in energy and the most prominent are 0.58 at 3.9 eV, 4.3 at 4.5 eV, 2.5 at 5.2 eV and 6.2 at 6.7 eV.", "Sunlight (AM1.5G) offers 2.1 mA/cm² above the band gap of 2.95 eV, of which a film 500 nm thick on a mirror, with no reflection at its front, absorbs 1.4. With only the radiative loss of a perfect absorber with that gap, a film's efficiency would be 3.3%.", "A weaker band lies below the main absorption, and the onset at 1 per μm may be either's.", "The remaining notes are on the crystal's structure and ground state.", "Its volume ends 6% smaller than in the measured structure from which it began. The calculation leaves out thermal and zero-point expansion.", "In our tests on crystals of molecules, so narrow a gap in r²SCAN+rVV10 was typically 25 to 40% narrower than HSE06's, which may itself be too narrow."]}, "run_times": {"this_property": ["HSE06 single point with band energies (56 atoms, 20 k-points, bands at 9 k-points): 80 s on 32 vCPUs (Intel Xeon).", "r²SCAN+rVV10 single point with independent-particle optics (56 atoms, 28 k-points, 14-point k-mesh for the optics, 240 bands, k·p interpolation between the k-points): 40 s on 16 vCPUs (Intel Xeon).", "r²SCAN+rVV10 single point with independent-particle optics (56 atoms, 28 k-points, 1 k-point for the optics, 74 empty bands): 20 s on 16 vCPUs (AMD EPYC).", "Together these used 59 vCPU-minutes."]}}